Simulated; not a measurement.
{"formula": "HfRu", "space_group": "Pm-3m", "property": "electron–phonon coupling and superconductivity", "method": {"name": "Harmonic phonons and their coupling to the electrons by linear response in r²SCAN, without spin–orbit coupling, and then the isotropic Eliashberg equations, with an assumed μ* of 0.13, the conventional value (arXiv:cond-mat/9604124), which we take at the phonons' root mean square energy", "program": "dft", "known_error": "In our tests on 39 superconductors it gave 0.3 to 5.5 times the measured transition temperature, and typically 1.3 times, on 20 its λ was typically 1.5 times the value inferred from experiment, and a few metals that hardly superconduct, or don't, got transitions of up to 12 K."}, "notes": ["The mesh of phonons stands for a supercell 14 Å wide. The electrons' smearing of 0.4 eV, with which the phonons were calculated, can hide a weak charge-density wave. For the sums over the Fermi surface, the phonons and their coupling were interpolated onto a much denser mesh.", "With an eighth of the points on the mesh for the Fermi surface, λ comes out within 1%. The full mesh's density of states is within 3% of the converged one. The phonons' own mesh wasn't refined. At q = (0.5, 0, 0) and q = (0.5, 0.5, 0) in the reciprocal axes of the cell that is given, where a distortion would double the primitive cell, the phonons are merely interpolated, so an instability there could be missed.", "A transition temperature of zero means that none was found down to 0.1 K."], "structure": {"cell": {"a": 3.231}, "sites": [["Hf", "1a", 0, 0, 0], ["Ru", "1b", 0.5, 0.5, 0.5]], "relaxed_in": "r²SCAN", "starting_structure": "a measured one from the Crystallography Open Database"}, "values": {"electron_phonon_coupling_lambda": 0.11, "lambda_by_the_element_that_moves": {"Hf": 0.04, "Ru": 0.06}, "three_lowest_branches_share_of_lambda_percent": 39, "most_strongly_coupled_share_of_the_zone_that_gives_half_of_lambda_percent": 18, "superconducting_temperature_K": 0.0, "superconducting_temperature_at_other_mu_star_K": {"0.10": 0, "0.16": 0}, "superconducting_temperature_anisotropic_K": 0.0, "sommerfeld_coefficient_with_phonon_enhancement_mJ_per_K2_per_mol_of_formula_units": 0.89, "states_of_both_spins_at_fermi_level_per_eV_per_atom": 0.17, "plasma_energy_eV": 4.2, "root_mean_square_fermi_speed_1e6_m_per_s": 0.82, "coupling_weighted_logarithmic_mean_phonon_energy_meV": 19, "coupling_weighted_root_mean_square_phonon_energy_meV": 21, "lambda_times_mean_square_phonon_energy_meV2": 47, "phonon_energy_below_which_half_of_lambda_lies_meV": 22, "highest_phonon_energy_meV": 28}, "ground_state": {"method": "r²SCAN", "program": "dft", "energy_above_hull_meV_per_atom": 0, "magnetic_order": "none"}, "run_times": {"this_property": ["r²SCAN single point (2 atoms, 256 k-points): 3 s on 4 vCPUs (Intel Xeon 6975P-C).", "r²SCAN relaxation (2 atoms, 2,916 k-points, 4 steps): 6 s on 4 vCPUs (Intel Xeon 6975P-C).", "r²SCAN relaxation (2 atoms, 6,912 k-points, 4 steps): 4 s on 16 vCPUs (AMD EPYC).", "r²SCAN DFPT electron–phonon coupling with its ground state, Boltzmann resistivity and Eliashberg equations (2 atoms, 1,458 k-points, 54-point q-mesh, 35,152-point fine k- and q-mesh): 9.4 min on 16 vCPUs (Intel Xeon).", "Together these used 2.5 vCPU-hours."]}}